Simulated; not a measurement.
{"formula": "Sr2Ag2NiO2Se2", "space_group": "I4/mmm", "property": "effective masses", "method": {"name": "r²SCAN without spin–orbit coupling or phonons, as the bare bands' conductivity masses, averaged over each edge's carriers at 300 K", "program": "The DFT code and BoltzTraP2 26.3.1", "known_error": "We have no test on magnets, whose masses depend strongly on the functional."}, "notes": ["A carrier's mass is the harmonic mean over directions.", "The distance to the next band is the least at one k-point, among the states within 0.1 eV of the edge.", "The masses are averaged over magnetic domains.", "The moments are held in their order, which a real crystal may have lost at 300 K. Another order, even of nearly the same energy, can halve or double a heavy mass.", "Values are capped at 50 mₑ. A heavier mass is only rough, and the interpolation's noise can make it far too light.", "The remaining notes are on the crystal's structure and ground state.", "r²SCAN can choose the wrong magnetic order, or give one to a crystal that really has none."], "caution": "Some of these results are doubtful; see the notes after them.", "structure": {"cell": {"a": 4.102, "c": 19.354}, "sites": [["Ag", "4d", 0, 0.5, 0.25], ["Sr", "4e", 0, 0, 0.4187], ["Ni", "2a", 0, 0, 0], ["O", "4c", 0, 0.5, 0], ["Se", "4e", 0, 0, 0.1537]], "relaxed_in": "r²SCAN", "starting_structure": "a calculated one from the Open Quantum Materials Database"}, "values": {"electron_mass_mₑ": 0.47, "electron_masses_by_direction_mₑ": {"in the ab plane": 0.73, "along c": 0.27}, "electron_density_of_states_mass_mₑ": 0.44, "effective_density_of_conduction_states_at_300_K_per_cm3": 7.4e+18, "distance_to_the_next_conduction_band_of_its_spin_eV": 0.9, "hole_mass_mₑ": 0.95, "hole_masses_by_direction_mₑ": {"in the ab plane": 0.63, "along c": "over 50"}, "hole_density_of_states_mass_mₑ": 2.7, "effective_density_of_valence_states_at_300_K_per_cm3": 1.1e+20, "distance_to_the_next_valence_band_of_its_spin_eV": 0.35}, "ground_state": {"method": "r²SCAN", "program": "dft", "energy_above_hull_meV_per_atom": 22, "magnetic_order": "antiferromagnetic"}, "notes_on_the_results": {"notes": ["Holes: 0.63 mₑ in the ab plane and 170 along c, with a harmonic mean of 0.95. Their density-of-states mass, with all bands and valleys, is 2.67 mₑ. At the edge's own wavevector, the next band of its spin lies 0.47 eV lower. Among the states within 0.1 eV of the edge, that vertical distance falls to about 0.35 eV.", "HSE06 puts a band edge in another valley, so the masses may differ from these.", "The gap of these bands, 0.66 eV, is well under HSE06's, 1.71, but HSE06 can overstate the gaps of such compounds, so either may be the nearer.", "The magnetic cell is twice as large as the crystal's primitive cell. That folds the bands, so the next band can be the same one, brought from another wavevector.", "The remaining notes are on the crystal's structure and ground state.", "Without a U, the gap in r²SCAN of a compound with moments on an open d shell can be several times too narrow."]}, "run_times": {"this_property": ["r²SCAN single point with band energies, 6 runs (18 atoms, 128 k-points, spin-polarised): from 50 s (bands at 67 k-points) to 2.3 min (bands at 320 k-points) on 16 vCPUs, summing to 9.1 min.", "BoltzTraP2, band interpolation and Boltzmann transport (18 atoms, 8 bands, 571 irreducible k-points): 24 s on 4 vCPUs (AMD EPYC).", "Together these used 2.4 vCPU-hours."]}}